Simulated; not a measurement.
{"formula": "CsLiMnS2", "space_group": "I-4m2", "property": "magnetic ground state among collinear orders", "method": {"name": "r²SCAN", "program": "dft", "known_error": "On insulators without a U in our tests, it told rightly whether a magnet has a net moment or is an antiferromagnet in 124 of 135, missed measured ordered moments by 0.4 μB on average, and gave an order to 9 of 22 that really have none. Its competing phases and elements may have used any of our builds. Put on one zero, their energies agreed within 0.13 meV per atom in nine of ten, but about one magnetic run in fifty ended in another state."}, "notes": ["The moments are spins alone, and a site's is that within a sphere whose radius is about 0.4 of its atom's shortest bond."], "caution": "Some of these results are doubtful; see the notes after them.", "structure": {"cell": {"a": 4.132, "c": 14.076}, "sites": [["Cs", "2a", 0, 0, 0], ["Li", "2c", 0, 0.5, 0.25], ["Mn", "2d", 0, 0.5, 0.75], ["S", "4e", 0, 0, 0.3405]], "relaxed_in": "r²SCAN", "starting_structure": "a calculated one from the Materials Project"}, "values": {"magnetic_order": "antiferromagnetic", "kind_of_order_is_decided_in_this_method": true, "net_moment_μB_per_formula_unit": 0.0, "site_moments_μB": {"Mn": [4.1, -4.1]}, "list_of_orders": [{"order": "the ground state's order (spins opposed in all of the Mn–Mn pairs at 4.16 Å and half at 7.64 Å)", "energy_meV_per_magnetic_atom": -121}, {"order": "spins opposed in half of the Mn–Mn pairs at 4.16 Å and half at 7.64 Å", "energy_meV_per_magnetic_atom": -62}, {"order": "spins opposed in none of the Mn–Mn pairs at 4.16 Å and all at 7.64 Å", "energy_meV_per_magnetic_atom": -1.7}, {"order": "parallel spins", "energy_meV_per_magnetic_atom": 0}]}, "ground_state": {"method": "r²SCAN", "program": "dft", "energy_above_hull_meV_per_atom": 0}, "notes_on_the_results": {"notes": ["By their coarse meshes of k-points, the list's energies can be several meV off.", "Spins are opposed in all of the Mn–Mn pairs at 4.13 Å and in none at 5.84 Å. The spins form alternating (110) layers, 2.9 Å apart.", "This is the lowest state found from four collinear starts. The list's distances and energies, per Mn, are from rougher runs with fewer k-points, on the structure relaxed from parallel spins. With the two compared states relaxed and with the full k-points, this state lies 128 meV per Mn below parallel spins.", "Without a U, the gap in r²SCAN of a compound with moments on an open d shell can be several times too narrow."]}}